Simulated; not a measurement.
{"step": "Si–H → bare Si + H in a nearby bond", "site": "a dangling bond on Si, backed by one Ge, one O and one Si", "place": "0.7 Å into the Si₀.₅Ge₀.₅ from interface 2, strained Si₀.₅Ge₀.₅(001) under SiO₂", "stack": "SiO₂ on strained Si₀.₅Ge₀.₅(001)", "series": ["H that leaves one passivated site, to end in a nearby bond (at H111, a dangling bond on Si, backed by one Ge, one O and one Si) in a stack of SiO₂ on strained Si₀.₅Ge₀.₅(001), by the charge", "the step X–H → bare X + H in a nearby bond (X is the site's own atom), at the dangling bonds in a stack of SiO₂ on strained Si₀.₅Ge₀.₅(001)", "X–H → bare X + H in a nearby bond (X is the site's own atom), at the dangling bond that H111 leaves in a stack of SiO₂ on Si(001) (model 3), and in stacks of the same bonding, by the channel's share of Ge"], "model": "The clean cell has 208 atoms and is 10.9 × 10.9 Å in the plane. It repeats 18 Å of Si₀.₅Ge₀.₅ and 12 Å of amorphous SiO₂, with no vacuum. In the plane the Si₀.₅Ge₀.₅ has r²SCAN's lattice constant of Si (a = 5.444 Å). The alloy is ordered, but its atoms that bond to the film's anions are all Si, and so are those that bear H. Its band edges are those of a 16-atom cell, which in r²SCAN lay within 0.06 eV (about 10% of the gap) of the mean of six random 64-atom ones. The film is one small, fully bonded network of about 2.2 g/cm³, which stands in for the glass. The channel's atoms with one, two and three bonds to O number 2, 5 and 2 at interface 1, and 2, 5 and 0 at interface 2. The cell has the bonds of a model of SiO₂ on Si(001). That is one of 48 networks that were annealed by switching bonds under a model of springs, with six H atoms on chosen sorts of site. The learned potential PET-MAD relaxed the lowest, and r²SCAN chose among eight for a low energy, a clean gap, a small field in the channel and a usual density. The cell was aged until 47 anneals and pushes with PET-MAD proposed nothing that r²SCAN put 0.01 eV lower. r²SCAN then relaxed its atoms and its period. A real interface has many local structures, and this is only one. The disorder of so small a cell leaves a built-in field of about 0.5 V/nm in the film, in HSE06, which shifts its levels with depth.", "method": "Plane-wave PAW DFT in our DFT code, with waves that fade out about a cutoff of 510 eV and end at 561, the one k-point (¼, ¼, ¼) and 0.01 eV of Gaussian smearing. A model of springs sketched routes for this step, with its possible partners and the sides from which they meet. A learned potential followed those, and proposed 4 routes. The meta-GGA r²SCAN took a single point at each one's top, and relaxed the ends of each, with all atoms free in a fixed lattice. It ran a climbing-image nudged elastic band of five inner images on 2 of them, and the one with about the lowest top is given, with a preference for the named bonds and for low ends. The screened hybrid HSE06 then relaxed that route's ends and band again. The values in the double range-separated hybrid HISS are single points on HSE06's structures. The values in the GGA RPBE are single points on r²SCAN's structures. The periodic images of each stage's fitted dipole are removed by this study's own model of layered dielectrics. Every functional's start, top and end were solved with a search for lower electronic states. This is one step at one site of one model, and another mechanism can be lower. The energies have no vibrations, tunnelling or temperature.", "known_errors": "Against 10 measured activation energies of H₂'s reaction with dangling bonds and of the H's loss, with zero-point terms, HSE06 was 0.35 eV off on average (16% of their size). That missed our marks, but beat predicting no change between like cases. The others' mean misses were: HISS 0.36 eV (17%), r²SCAN 0.39 eV (18%). At the Si and Ge of a channel, its barriers counted from H₂ in the gas were on average 0.33 eV too low (21%), and its energies to free an H atom 0.48 eV too high (18%). Some of the measured barriers count from H₂ dissolved in the oxide, which could move that first error by 0.1 eV (6%) either way. Those are all in Si, SiGe, SiC or SiO₂, and no other material's, passivant's or step's energy was checked. In 162 cases drawn at random, a wider search from another seed found a top over 0.1 eV lower in r²SCAN for 11, by up to 1.05 eV (65% of its barrier). In 124 cases, VASP's r²SCAN barrier on the same structures differed by 0.01 eV on average (0.9%).", "conventions": "The reaction energy is the end's less the start's. Each is this route's own local minimum, with the reactants or the products side by side, and their lowest form can lie well under it. Atoms keep their numbers in the clean stack, but for added ones and the site's own H, which follow those, and z runs across the layers. Each near atom is given in one periodic image, so a bond may cross the cell's edge. An IAO charge is an atom's charge in our DFT code's intrinsic atomic orbitals.", "bonds_in_HSE06": {"broken": ["Si1–H209", "Si4–Si10"], "formed": ["Si4–H209", "Si10–H209"]}, "barrier_eV": {"HSE06": 2.94, "HISS": 3.25, "r²SCAN": 2.87, "RPBE": 2.65}, "reverse_barrier_eV": {"HSE06": 0.76, "HISS": 0.84, "r²SCAN": 0.76, "RPBE": 0.68}, "reaction_energy_eV": {"HSE06": 2.18, "HISS": 2.4, "r²SCAN": 2.11, "RPBE": 1.97}, "agreement_of_the_functionals": {"spread_of_the_barrier": "0.60 eV, or 20% of HSE06's barrier", "all_give_the_reaction_energy_one_sign": true}, "paths": {"HSE06": {"distance_along_it_angstrom": [0.0, 0.92, 1.95, 2.63, 3.64, 4.39, 5.22], "uncorrected_energy_eV": [0.0, 0.17, 1.89, 1.89, 2.94, 2.37, 2.18], "lengths_angstrom": {"Si1–H209": [1.46, 1.45, 1.5, 1.65, 2.13, 2.73, 3.21], "Si4–Si10": [2.36, 2.36, 2.38, 2.36, 2.64, 3.1, 3.2], "Si4–H209": [4.3, 3.57, 2.86, 2.72, 1.84, 1.54, 1.55], "Si10–H209": [3.25, 2.87, 1.93, 1.62, 1.54, 1.65, 1.7]}}, "r²SCAN": {"distance_along_it_angstrom": [0.0, 1.07, 1.96, 2.72, 3.65, 4.39, 5.21], "uncorrected_energy_eV": [0.0, 0.27, 1.79, 1.85, 2.87, 2.31, 2.11], "lengths_angstrom": {"Si1–H209": [1.46, 1.46, 1.49, 1.64, 2.14, 2.73, 3.19], "Si4–Si10": [2.36, 2.36, 2.38, 2.36, 2.64, 3.1, 3.2], "Si4–H209": [4.33, 3.42, 2.89, 2.66, 1.84, 1.55, 1.55], "Si10–H209": [3.28, 2.76, 1.99, 1.64, 1.54, 1.65, 1.7]}}}, "hydrogen's_vibrations_in_r²SCAN": {"moving_atoms_with_all_others_held": ["H209"], "harmonic_modes_per_cm": {"start": [620, 782, 2335], "top": ["687i", 661, 1896], "end": [669, 708, 1929]}, "zero_point_energy_to_add_eV": {"barrier": {"H": -0.073, "D": -0.052}, "reverse_barrier": {"H": -0.046, "D": -0.033}, "reaction_energy": {"H": -0.027, "D": -0.019}}}, "rates": {"about": "Estimates as (kT/h) exp(−barrier/kT), with any zero-point term above, and with no entropy or tunnelling. They are for atoms that already lie as at that end, so the supply of a reactant isn't in them. A barrier under 0.15 eV has none, nor has a path with no top between its ends, or an end that is held or that lies over a dip. The isotope ratio is from the harmonic partition functions of the modes above. An error of 0.1 eV is a factor of 18 at 125 °C, and of 6 at 400 °C.", "forward at 125 °C": {"log10_per_second": {"HSE06": -23.4, "HISS": -27.3, "r²SCAN": -22.5, "RPBE": -19.7}, "spread_in_decades": 7.6, "rate_over_that_with_D_for_every_moving_H": 2.0}, "forward at 400 °C": {"log10_per_second": {"HSE06": -8.3, "HISS": -10.6, "r²SCAN": -7.8, "RPBE": -6.1}, "spread_in_decades": 4.5, "rate_over_that_with_D_for_every_moving_H": 1.7}, "reverse at 125 °C": {"log10_per_second": {"HSE06": 3.9, "HISS": 2.9, "r²SCAN": 3.9, "RPBE": 4.9}, "spread_in_decades": 2.0, "rate_over_that_with_D_for_every_moving_H": 1.6}, "reverse at 400 °C": {"log10_per_second": {"HSE06": 7.8, "HISS": 7.2, "r²SCAN": 7.8, "RPBE": 8.4}, "spread_in_decades": 1.2, "rate_over_that_with_D_for_every_moving_H": 1.5}}, "electrons_in_HSE06": {"gap of Si₀.₅Ge₀.₅, eV": 0.74, "start": {"iao_charges": {"H209": -0.11, "Si1": 0.71, "Si4": 1.1, "Si10": -0.12}}, "top": {"iao_charges": {"H209": 0.01, "Si1": 0.33, "Si4": 1.15, "Si10": 0.04}, "localised orbitals over the valence edge of Si₀.₅Ge₀.₅": [{"eV": -0.41, "spin": "both", "filling": 1.0, "largest_shares": {"Si1": 0.34, "Ge9": 0.1, "Si10": 0.07, "O154": 0.06}}]}, "end": {"iao_charges": {"H209": -0.19, "Si1": 0.33, "Si4": 1.29, "Si10": 0.15}, "localised orbitals over the valence edge of Si₀.₅Ge₀.₅": [{"eV": -0.47, "spin": "both", "filling": 1.0, "largest_shares": {"Si1": 0.19, "Si10": 0.06, "Ge9": 0.04, "Ge22": 0.04}}, {"eV": -0.39, "spin": "both", "filling": 1.0, "largest_shares": {"Si1": 0.15, "Si10": 0.05, "Ge22": 0.03, "Ge9": 0.03}}]}}, "ends_in_HSE06": {"start": [{"atom": "H209", "bonds_angstrom": {"Si1": 1.459}}, {"atom": "Si1", "bonds_angstrom": {"H209": 1.459, "O154": 1.635, "Si10": 2.336, "Ge9": 2.362}, "bond_angles_degrees": [105.6, 105.7, 107.2, 107.9, 114.7, 116.0]}, {"atom": "Si4", "bonds_angstrom": {"O161": 1.639, "O205": 1.652, "Si10": 2.361, "Ge15": 2.4}, "bond_angles_degrees": [107.3, 108.5, 108.8, 109.1, 110.3, 112.8]}, {"atom": "Si10", "bonds_angstrom": {"Si1": 2.336, "Si19": 2.346, "Si4": 2.361, "Ge18": 2.405}, "bond_angles_degrees": [104.8, 106.5, 108.5, 109.3, 111.7, 115.5]}], "end": [{"atom": "H209", "bonds_angstrom": {"Si4": 1.55, "Si10": 1.7}, "bond_angles_degrees": [159.0]}, {"atom": "Si1", "bonds_angstrom": {"O154": 1.677, "Si10": 2.345, "Ge9": 2.476}, "bond_angles_degrees": [79.7, 101.5, 103.2]}, {"atom": "Si4", "bonds_angstrom": {"H209": 1.55, "O161": 1.612, "O205": 1.621, "Ge15": 2.372}, "bond_angles_degrees": [97.0, 103.7, 105.0, 112.7, 114.7, 120.3]}, {"atom": "Si10", "bonds_angstrom": {"H209": 1.7, "Si19": 2.336, "Si1": 2.345, "Ge18": 2.393}, "bond_angles_degrees": [90.3, 93.4, 103.7, 111.0, 120.0, 125.6]}]}, "near_atoms_in_HSE06_angstrom": {"start": {"H209": [-0.92, 2.27, -0.93], "Si10": [-0.04, 0.13, 1.35], "Si4": [1.09, -1.41, -0.02], "Si1": [-1.53, 1.38, 0.05], "O161": [1.7, -0.66, -1.34], "O205": [0.02, -2.57, -0.51], "O154": [-2.44, 0.34, -0.81], "Si19": [-1.36, -1.18, 2.78], "Ge18": [1.36, 1.55, 2.7], "Si120": [2.76, 0.24, -2.17], "O187": [1.02, 3.16, -1.07], "O202": [1.99, 1.47, -2.91], "Si3": [-1.15, -3.65, -0.06], "Si129": [-3.27, -0.12, -2.11], "Ge15": [2.78, -2.5, 1.29], "Ge9": [-2.73, 2.79, 1.51], "Si133": [1.19, 2.84, -2.65], "O178": [-0.25, 2.63, -3.34], "Si2": [1.55, 4.32, -0.03], "Ge20": [1.36, -3.96, 2.65], "O189": [-3.94, 1.18, -2.82], "Ge25": [-2.7, 0.08, 4.27], "Si26": [0.04, 2.93, 4.13], "Si142": [-1.36, 3.57, -4.06], "O156": [-3.39, 4.49, -1.04], "Si6": [-4.29, 3.94, 0.19], "O207": [-1.77, 4.77, -3.07]}, "top, those over 0.1 Å from the start": {"H209": [0.0, 0.0, 0.0], "Si10": [-0.2, 0.27, 1.5], "Si1": [-1.4, 1.57, -0.37], "O161": [1.78, -0.7, -1.28], "Ge9": [-2.61, 2.73, 1.43]}, "end, those over 0.1 Å from the start": {"H209": [0.68, -0.65, 0.87], "Si10": [-0.39, 0.49, 1.53], "Si4": [1.28, -1.66, -0.14], "Si1": [-1.34, 1.51, -0.36], "Ge15": [2.88, -2.63, 1.32], "Ge9": [-2.56, 2.69, 1.44], "Si6": [-4.21, 3.87, 0.22]}}, "other_routes_in_r²SCAN": ["Its top lies 0.08 eV over the given one's."], "run_times": ["r²SCAN relaxation in our DFT code (208 atoms): 57 s on 16 vCPUs (AMD EPYC).", "r²SCAN single point with a search for lower states in our DFT code, 5 runs (208 atoms): 113 to 483 s each on 16 vCPUs (AMD EPYC, AMD EPYC 9755).", "sketches of the reaction's routes from a model of springs: 4 s on 2 vCPUs (AMD EPYC).", "searches for saddles and their ends with a learned potential, and not DFT (208 atoms): 9 s on one shared H100.", "r²SCAN single point in our DFT code, 4 runs (208 atoms): 34 to 66 s each on 16 vCPUs (AMD EPYC 9755, AMD EPYC 9R45, Intel Xeon, Intel Xeon 6975P-C).", "r²SCAN relaxation of a reaction's end in our DFT code, 8 runs (208 atoms): 61 to 201 s each on 16 vCPUs (AMD EPYC, AMD EPYC 9755, Intel Xeon, Intel Xeon 6975P-C).", "r²SCAN elastic band in our DFT code, 2 runs (208 atoms): 1,036 to 1,220 s each on 16 vCPUs (Intel Xeon).", "HSE06 relaxation in our DFT code (208 atoms): 292 s on 16 vCPUs (AMD EPYC).", "HSE06 single point with a search for lower states in our DFT code (208 atoms): 31 s on one H200.", "HSE06 relaxation of a reaction's end in our DFT code, 2 runs (208 atoms): 395 to 519 s each on 16 vCPUs (Intel Xeon).", "HSE06 elastic band in our DFT code (208 atoms): 1,800 s on 32 vCPUs (Intel Xeon).", "HSE06 single point with a search for lower states in our DFT code, 4 runs (208 atoms): 34 to 47 s each on one H100.", "HISS single point with a search for lower states in our DFT code, 5 runs (208 atoms): 48 to 64 s each on one H100.", "RPBE single point with a search for lower states in our DFT code, 5 runs (208 atoms): 84 to 203 s each on 16 vCPUs (AMD EPYC, AMD EPYC 9755).", "r²SCAN displacements of hydrogen in our DFT code, 3 runs (208 atoms): 203 to 277 s each on 16 vCPUs (Intel Xeon)."]}